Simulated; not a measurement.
{"formula": "KBiS2", "space_group": "R-3m", "property": "point defect", "of": {"defect": "K on Bi's site"}, "method": {"name": "DD-RSH-CAM supercell at one k-point, with the atoms held where r²SCAN+rVV10 left them after a search in PBEsol, and corrected for its size", "program": "VASP 6.6.1, with our DFT code for the band gap and the permittivities, and pydefect 0.10.1 for the correction"}, "notes": ["Charges from 0 to −2 were calculated, in a supercell of 48 atoms whose images lie 11.3 Å apart. There, at one mean-value k-point, away from Γ, VASP relaxed ten defect structures with PBEsol, and then, with r²SCAN+rVV10, the best at each charge that the defect held. A relaxation stops, often at its first step in the second functional, once it is predicted to gain under 4 meV more in the first or 8 meV in the second, and that gain is counted. One that runs out of steps may have up to 50 meV left. The size correction (after Kumagai and Oba) uses a static permittivity of 8 to 60 by axis.", "This K has no valence electron left to give once the defect's charge is −2, so at 0 the further holes are on the host's atoms. Only the nearest neighbours are listed, so longer bonds may be left out.", "The remaining notes are on the crystal's structure and ground state.", "Without spin–orbit coupling, the gap in r²SCAN+rVV10 of a compound of Pb, Bi or Po can be far wider than the real one, as it is in PbTe and Bi₂Te₃.", "With spin–orbit coupling a gap in r²SCAN+rVV10 is usually too narrow, so it needn't be nearer the real one than the gap without."], "caution": "Some of these results are doubtful; see the notes after them.", "structure": {"cell": {"a": 4.105, "c": 22.032}, "sites": [["K", "3a", 0, 0, 0], ["Bi", "3b", 0, 0, 0.5], ["S", "6c", 0, 0, 0.2382]], "relaxed_in": "r²SCAN+rVV10", "starting_structure": "a measured one from the Crystallography Open Database"}, "values": {"host_band_gap_eV": 2.36, "stable_charges": [0, -2], "further_charges_may_be_stable": true, "transition_levels": [{"charges": "0/-2", "above_valence_band_eV": 0.46, "below_conduction_band_eV": 1.9}]}, "ground_state": {"method": "r²SCAN+rVV10", "program": "our DFT code", "energy_above_hull_meV_per_atom": 0, "magnetic_order": "none"}, "notes_on_the_results": {"notes": ["VASP then ran DD-RSH-CAM on three of the defect's structures and on the perfect cell, with the atoms held. Those are the states that were stable in r²SCAN or might become so, and the hybrid hasn't tested any other charge. The valence-band top is the perfect cell's highest level, moved by r²SCAN's step from its k-point to the true top, and the gap of 2.4 eV is DD-RSH-CAM's by our DFT code. These values leave out spin–orbit coupling, which narrows the ground state's gap by 0.55 eV. DD-RSH-CAM's share of exact exchange falls from 100% at short range to 14% at long range, which is the inverse of the crystal's electronic permittivity, and is half way between at 0.4 Å.", "As the Fermi level rises through the gap, the defect's charge goes from 0 to −2. (0/−2) lies 0.46 eV above the valence-band top and 1.90 eV below the conduction-band bottom. It takes more than one electron at once (negative U), and there the charge −1 lies 0.25 eV higher. No positive state was found to be stable in the gap.", "Counting from the valence-band top, the study from r²SCAN+rVV10's energies, in HSE06's gap of 2.1 eV, has (0/−1) not settled; (−1/−2) at 0.23 eV. That puts (−1/−2) 1.91 eV below HSE06's conduction-band bottom. That study's energy at a charge of −1 isn't plain r²SCAN's, whose self-interaction tends to spread a carrier. The trapped hole's energy is taken from its orbital, as calculated in the same structure without that carrier.", "At a charge of −2, it has 6 S at 3.04 to 3.06 Å, where Bi had 6 S at 2.85 Å. At a charge of 0, it has 6 S at 2.83 to 3.10 Å, where Bi had 6 S at 2.85 Å, and lies 0.5 Å off the site, and 2 S atoms have moved 0.9 Å off their sites, and two S have formed a bond of 2.14 Å.", "No run was made at a positive charge, since the search stops where PBEsol shows no level of the defect's own for more holes, so such a state isn't ruled out.", "The remaining notes are on the crystal's structure and ground state.", "Learned potentials relaxed some other structures of this formula and put them higher, and DFT didn't calculate them, so one may still be lower."], "on_the_method": {"known_error": "This sort of defect wasn't checked systematically, but donors' levels deeper than 0.1 eV were 0.4 eV from measured ones on average, and anion vacancies' 0.2 eV."}}, "run_times": {"this_property": ["Our DFT code, r²SCAN DFPT permittivity and Born charges with their ground state (4 atoms, 196 k-points, further k-points of its own for the field's response): 22 s on 4 vCPUs (AMD EPYC).", "Our DFT code, RPA@r²SCAN dielectric matrix at one q-point with its ground state (4 atoms, 4 k-points, 962 empty bands, 150 eV screening cutoff): 5 s on 16 vCPUs (AMD EPYC).", "Our DFT code, DD-RSH-CAM single point (4 atoms, 100 k-points): 14 s on 16 vCPUs (AMD EPYC).", "Our DFT code, DD-RSH-CAM's screened stand-in single point with band energies (4 atoms, 100 k-points, bands at 5 k-points): 40 s on 16 vCPUs (AMD EPYC).", "Our DFT code, r²SCAN single point, 2 runs (4 atoms): 4 s (100 k-points) and 6 s (392 k-points) on 4 vCPUs (AMD EPYC).", "Our DFT code, r²SCAN single point with band energies, 4 runs (4 atoms, 100 k-points): from 4 s (bands at 15 k-points) to 7 s (bands at 69 k-points) on 4 vCPUs (AMD EPYC), summing to 22 s.", "Our DFT code, HSE06 single point with band energies (4 atoms, 100 k-points, bands at 5 k-points): 34 s on 16 vCPUs (AMD EPYC).", "Our DFT code, r²SCAN single point with band energies (4 atoms, 196 k-points, bands at 4 k-points): 7 s on 4 vCPUs (AMD EPYC).", "Our DFT code, r²SCAN DFPT Γ-point phonons, permittivity and Born charges with their ground state (4 atoms, 196 k-points, further k-points of its own for the field's response): 22 s on 4 vCPUs (AMD EPYC).", "Our DFT code, r²SCAN DFPT Γ-point phonons with their ground state (4 atoms, 578 k-points): 13 s on 16 vCPUs (AMD EPYC).", "pydefect, finite-size charge corrections, 14 runs: 2 to 4 s each on 4 vCPUs, summing to 34 s.", "Its runs, timed or not, include those on the perfect crystal, and the semilocal search for the defect's structures."]}}